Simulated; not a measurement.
{"formula": "SnTaO3", "space_group": "C2", "property": "point defect", "of": {"defect": "N on O's site", "site": ["O", "4c", 0.1436, 0.0267, 0.3299]}, "method": {"name": "HSE06 supercell at one k-point, with the atoms held where r²SCAN left them after a search in PBEsol, and corrected for its size", "program": "VASP 6.6.1, with our DFT code for the band gap and the permittivities, and pydefect 0.10.1 for the correction", "known_error": "Only two deep acceptors' levels were checked, which were 0.06 and 0.13 eV deeper than measured; those tests had no host whose gap r²SCAN closes."}, "notes": ["The values leave out spin–orbit coupling."], "caution": "Some of these results are doubtful; see the notes after them.", "structure": {"cell": {"a": 5.303, "b": 9.185, "c": 7.049, "beta": 103.35}, "sites": [["Sn", "2a", 0, 0, 0], ["Sn", "2a", 0, 0.3326, 0], ["Ta", "2b", 0, 0.1632, 0.5], ["Ta", "2b", 0, 0.5016, 0.5], ["O", "4c", 0.0486, 0.3298, 0.3336], ["O", "4c", 0.1436, 0.0267, 0.3299], ["O", "4c", 0.1517, 0.6284, 0.3395]], "relaxed_in": "r²SCAN", "starting_structure": "a calculated one from the Alexandria database"}, "values": {"stable_charges": [1, 0], "transition_levels": [{"charges": "+1/0", "above_valence_band_eV": 0.06, "below_conduction_band_eV": 0.0, "kind": "shallow donor"}]}, "ground_state": {"method": "r²SCAN", "program": "our DFT code", "energy_above_hull_meV_per_atom": 108, "magnetic_order": "none"}, "notes_on_the_results": {"notes": ["Charges from +1 to −1 were calculated, in a supercell of 60 atoms whose images lie 9.7 Å apart. There, at one mean-value k-point, away from Γ, VASP relaxed twelve defect structures with PBEsol, and then, with r²SCAN, the best at each charge that the defect held. A relaxation stops, often at its first step in the second functional, once it is predicted to gain under 4 meV more in the first or 8 meV in the second, and that gain is counted. One that runs out of steps may have up to 50 meV left. The size correction (after Kumagai and Oba) uses a static permittivity of 34 to 53 by axis, from our DFT code's perturbation theory with r²SCAN. That functional gives this crystal next to no gap, so the permittivity is a rough one, from a coarse k-mesh that avoids the points of high symmetry. Of three sites it is on the one that is lowest at a charge of −1, by 0.03 and 0.37 eV in PBEsol. Its other charges were started only there, and on another site its levels may differ.", "VASP then ran HSE06 on two of the defect's structures and on the perfect cell, with the atoms held. Those are the states that were stable in r²SCAN or might become so, and the hybrid hasn't tested any other charge. The valence-band top is the perfect cell's highest level, moved by r²SCAN's step from its k-point to the true top, and the gap of 0.1 eV is HSE06's by our DFT code.", "As the Fermi level rises through the gap, the defect's charge goes from +1 to 0. (+1/0) is shallow: no deeper state of its electron was found, and a hydrogen-like model with a calculated band mass of 0.11 free-electron masses binds it by under 0.01 eV. No negative state was found to be stable in the gap.", "Counting from the valence-band top, the study from r²SCAN's energies, in the same gap, has (+1/0) shallow, under 0.01 eV from the conduction-band bottom by a hydrogen-like model.", "At a charge of +1, it has 2 Ta at 1.97 to 2.02 Å and 1 Sn at 2.12 Å, where O had 2 Ta at 2.00 Å and 1 Sn at 2.29 Å, and lies 0.3 Å off the site, and one Sn atom has moved 1.2 Å away from the defect's site.", "With so narrow a gap in r²SCAN the bands are far from parabolic, so the band mass is rough, and so is a shallow level's depth. Only the nearest neighbours are listed, so longer bonds may be left out.", "A shallow level's depth isn't the hybrid's own, since the model takes its mass and permittivity from the study in r²SCAN. The level (+1/0) lies so near the valence-band top that the charge +1 may not be stable.", "In r²SCAN the crystal's bands meet or nearly do, so its step to the valence-band top is rough.", "The remaining notes are on the crystal's structure and ground state.", "The ground state's bands, in r²SCAN, touch or overlap only slightly, and that functional can close a real gap."]}, "run_times": {"this_property": ["Our DFT code, r²SCAN single point (10 atoms, 75 k-points): 5 s on 4 vCPUs (AMD EPYC 9R45).", "Our DFT code, HSE06 single point with band energies, 6 runs (10 atoms, 80 k-points): from 72 s (bands at 1 k-point) to 3.9 min (bands at 10 k-points) on 16 vCPUs, summing to 16 min.", "Our DFT code, HSE06 single point (10 atoms, 80 k-points): 64 s on 16 vCPUs (AMD EPYC).", "Our DFT code, r²SCAN single point with band energies (10 atoms, 147 k-points, bands at 4 k-points): 10 s on 4 vCPUs (AMD EPYC).", "Our DFT code, r²SCAN DFPT permittivity and Born charges with their ground state (10 atoms, 45 k-points): 6.4 min on 4 vCPUs (Intel Xeon 6975P-C).", "Our DFT code, r²SCAN DFPT Γ-point phonons with their ground state (10 atoms, 45 k-points): 38 min on 4 vCPUs (Intel Xeon Platinum 8488C).", "pydefect, finite-size charge corrections, 12 runs: 2 to 4 s each on 4 vCPUs, summing to 32 s.", "Its runs, timed or not, include those on the perfect crystal, and the semilocal search for the defect's structures."]}}